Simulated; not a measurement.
{"formula": "Ti5Ru4Pd", "space_group": "P4/mmm", "property": "relaxed structure and formation energy", "method": {"name": "r²SCAN", "program": "dft", "known_error": "On alloys and other crystals with few anions or none in our tests, it missed measured formation enthalpies by 0.05 eV per atom and volumes by 1.5% on average. Its competing phases and elements may have used any of our builds. Put on one zero, their energies agreed within 0.13 meV per atom in nine of ten, but about one magnetic run in fifty ended in another state."}, "notes": ["A learned potential took the relaxation's first steps, and DFT finished it. No distortion of lower symmetry was looked for, except any that an order of spins or orbitals brings, so the crystal may be unstable against one.", "The hull is built from a list of measured and predicted phases of these elements, in the same method. Most of those were relaxed by a learned potential and then loosely by DFT, which in a few left the potential's cell as it was.", "In our tests the cohesive energies of 22 transition metals missed by 0.4 eV per atom on average, and a compound carries its elements' errors in proportion.", "The states at the Fermi level are averaged over about 0.1 eV.", "A label such as Ti1 counts that element's sites, in the structure's order.", "Our list of phases has no other structure of this formula, so none was compared."], "values": {"formation_energy_eV_per_atom": -0.752, "energy_above_hull_meV_per_atom": 30, "cohesive_energy_eV_per_atom": 6.02, "band_gap_eV": 0.0, "states_at_fermi_level_per_eV_per_atom": 0.72, "unenhanced_sommerfeld_coefficient_mJ_per_K2_per_mol_of_atoms": 1.7, "density_g_per_cm3": 8.51, "volume_Å3_per_atom": 14.64, "magnetic_order": "none", "dimensions_of_bonding": 3, "is_polar": false, "nearest_neighbours_Å": {"Ti–Ru": 2.63, "Ti–Pd": 2.72}, "neighbours": {"Ti1": "8 Ru at 2.66 Å and 6 Ti (2 at 3.05 and 4 at 3.08 Å)", "Ti2": "8 Ru (4 at 2.66 and 4 at 2.68 Å) and 6 Ti (1 at 3.02, 1 at 3.05 and 4 at 3.08 Å)", "Ti3": "4 Ru at 2.63 Å, 4 Pd at 2.72 Å and 6 Ti (1 at 3.02, 4 at 3.08 and 1 at 3.27 Å)", "Ru1": "8 Ti at 2.66 Å and 6 Ru (1 at 3.06, 1 at 3.07 and 4 at 3.08 Å)", "Ru2": "8 Ti (4 at 2.63 and 4 at 2.68 Å), 5 Ru (1 at 3.07 and 4 at 3.08 Å) and 1 Pd at 3.11 Å", "Pd": "8 Ti at 2.72 Å, 4 Pd at 3.08 Å and 2 Ru at 3.11 Å"}, "lowest_mixture_of_other_formulas": [{"formula": "TiRu", "space_group": "Pm-3m", "share_of_atoms": 0.8, "formation_energy_eV_per_atom": -0.839, "structure_is_from": "the Materials Project"}, {"formula": "Ti2Pd3", "space_group": "Cmcm", "share_of_atoms": 0.125, "formation_energy_eV_per_atom": -0.616, "structure_is_from": "the Materials Project"}, {"formula": "Ti2Pd", "space_group": "I4/mmm", "share_of_atoms": 0.075, "formation_energy_eV_per_atom": -0.453, "structure_is_from": "the Materials Project"}], "energy_above_that_mixture_meV_per_atom": 30}, "structure": {"cell": {"a": 3.082, "c": 15.413}, "sites": [["Ti", "1a", 0, 0, 0], ["Ti", "2g", 0, 0, 0.1976], ["Ti", "2g", 0, 0, 0.3938], ["Ru", "2h", 0.5, 0.5, 0.0992], ["Ru", "2h", 0.5, 0.5, 0.2983], ["Pd", "1d", 0.5, 0.5, 0.5]], "relaxed_in": "r²SCAN", "before_relaxation": {"source": "a calculated one from the Alexandria database", "space_group": "P4/mmm", "cell": {"a": 3.083, "c": 15.65}, "sites": [["Ti", "1a", 0, 0, 0], ["Ti", "2g", 0, 0, 0.1967], ["Ti", "2g", 0, 0, 0.3922], ["Ru", "2h", 0.5, 0.5, 0.0984], ["Ru", "2h", 0.5, 0.5, 0.2962], ["Pd", "1d", 0.5, 0.5, 0.5]]}}, "notes_on_the_results": {"notes": ["The formation energy is relative to ω-Ti (lower in r²SCAN than its usual form), hcp Ru and fcc Pd (ferromagnetic in r²SCAN, unlike the real metal; the moments lower that metal by about 10 meV per Pd atom).", "No lower state came from starting with parallel or opposed spins."]}, "run_times": {"relaxation_and_ground_state": ["The learned potential PET-MAD, first guess at the structure, which DFT may not use (10 atoms): 14 s on 4 vCPUs (AMD EPYC).", "r²SCAN single point, 7 runs (10 atoms): from 10 s (256 k-points, light settings) to 30 s (256 k-points, spin-polarised, light settings) on 4 vCPUs (AMD EPYC), summing to 2.1 min.", "r²SCAN single point, 4 runs (20 atoms, 128 k-points, spin-polarised, light settings): 11 to 23 s each on 16 vCPUs (AMD EPYC), summing to 59 s.", "r²SCAN relaxation (10 atoms, 288 k-points, 5 steps): 9 s on 16 vCPUs (AMD EPYC).", "r²SCAN single point with band energies (10 atoms, 324 k-points, bands at 162 k-points): 9 s on 16 vCPUs (AMD EPYC).", "Together these used 30 vCPU-minutes."]}}